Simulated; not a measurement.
{"title": "HBr breaking the Ge–Ge back bond of (*Ge)₃GeBr, on Ge(111), with one Br on each top Ge atom", "sort": "cleavage of a back bond", "process": "chemical etching, by neutral molecules or atoms in a vacuum, with no ions, light or solvent", "equation": "(*Ge)₃GeBr + HBr(g) → (*Ge)₂GeBr₂ + *GeH", "notation": "A star marks an atom that is bound to the rest of the solid, a dot a dangling bond, and (g) one molecule or atom in the gas.", "surface": "Ge(111), with one Br on each top Ge atom. It was made from the H-ended face, with Br in place of each H.", "molecules": ["HBr, hydrogen bromide"], "series": [{"series": "A molecule breaks one of a surface atom's bonds (the proton's relay: none; the surface: Ge(111), with one Br on each top Ge atom; the site: 1; the bond: to *Ge (a back bond); the atom's end groups: Br; the atom's bonds to the solid: 3)", "what_changes": "the etchant", "here": "HBr"}, {"series": "A molecule breaks one of a surface atom's bonds (the etchant: HBr; the proton's relay: none; the atom's end groups: Br; the atom's bonds to the solid: 3; the kind of bond: one to the solid)", "what_changes": "the surface and its site, and where an atom has unlike bonds the one that breaks", "here": "Ge(111), with one Br on each top Ge atom; site 1; (*Ge)₃GeBr; bond to *Ge (a back bond)"}, {"series": "A molecule breaks one of a surface atom's bonds (the etchant: HBr; the proton's relay: none; the surface: Ge(111), with one Br on each top Ge atom; the site: 1; the atom's end groups at first: Br; the kind of bond: one to the solid; the earlier steps' gas: HBr)", "what_changes": "the number of earlier steps on that atom", "here": "0, (*Ge)₃GeBr, bond to *Ge (a back bond)"}, {"series": "A molecule breaks one of a surface atom's bonds (the etchant: HBr; the proton's relay: none; the surface: Ge(111), with one Br on each top Ge atom; the site: 1; the atom's end groups at first: Br; the kind of bond: one to the solid; the earlier steps' gas: Br₂)", "what_changes": "the number of earlier steps on that atom", "here": "0, (*Ge)₃GeBr, bond to *Ge (a back bond)"}, {"series": "A molecule breaks one of a surface atom's bonds (the etchant: HX; the proton's relay: none; the surface: Ge(111), with one X on each top Ge atom; the site: 1; the bond: to *Ge (a back bond); the atom's end groups: X; the atom's bonds to the solid: 3)", "what_changes": "the halogen X", "here": "Br"}], "method": {"slab": "The slab was cut from the bulk crystal, with 3 bilayers and an H-capped back. The lowest bilayer and its H are held. For this record DFT relaxed all but the 27 held atoms of the slab's 72 (Ge₅₄H₉Br₉), in a periodic cell of 12.00 by 12.00 Å at 120° (1.25 nm²) that is 27.5 Å high. The cell's sides and the held atoms' places were set beforehand, with our DFT code, another plane-wave PAW code.", "dft": "Plane-wave PAW DFT in VASP 6.6.1, with a cutoff of 500 eV, a 2×2 mesh of k-points shifted from Γ by 0.5 and 0.5 of a step, Gaussian smearing of 0.01 eV and a dipole correction. Each gas is one molecule in a box, at the same cutoff. The PAW datasets are VASP's Br_GW, Ge_GW, Ge_d and H_GW, whose projectors are applied in real space on slabs. Of an element's two, the one with the d shell as valence is for its atoms in the bonds that the search named, those that leave, those bound to N, O or F before the step, and a gas's. Structures were converged on r²SCAN+rVV10's own forces, to 0.03 eV/Å unless a doubt says otherwise, by our optimiser, in which a learned potential only chooses the next point. Each energy is then a single point from a fresh start, with its total moment held at a whole number. Where a closed shell on a slab had orbitals that polarise easily, or a narrow gap, a start with opposed moments was tried too, and a triplet if that won, if the gap was narrow or, in r²SCAN+rVV10, if one atom had filled and empty levels close together. A molecule with a small gap was tried at other total moments. Other methods began from r²SCAN+rVV10's moments, and on a slab kept an open shell's total. The lowest state is given, and that search can miss a lower one. The values in HSE06-D3(BJ), rev-vdW-DF2 and RPBE are such single points on r²SCAN+rVV10's structures, and not those methods' own minima or saddles. RPBE has no dispersion term, so can put a state that dispersion binds, as it does a large adsorbed molecule, far too high. Short launches in RPBE start each run, seed its spins, and print the charges of r²SCAN+rVV10's orbitals, which they then hold still. Their energies and forces, of which VASP can warn, aren't used. HSE06's exact exchange is on VASP's coarser grid (PRECFOCK = Fast), which by an estimate puts about 1% of such cases off by 0.02 to 0.05 eV, or over 10% of a small value.", "search": "Paths were searched with the potential PET-MAD (PET-MAD-S 1.6, learned from r²SCAN without spin), with D3(BJ) added. From 3 choices of reacting atoms it relaxed 106 poses with the bonds half made, tried to climb from 12 of them to saddles, and drove the bonds from 10 other starts, and found 12 paths, repeats included. 4 of the lowest paths were then tried in DFT. The record gives one that runs downhill from the gas if there is one, and otherwise the lowest, preferring those without side reactions. Each saddle has a negative curvature in DFT, and was followed down on both sides. A lower path, or another reaction altogether, may exist. Any barrier between the gas and the path's start wasn't searched for in DFT. Beside those counts, a second search from 30 new starts, with another learned potential, offered DFT two further paths. The path that is given came from it. The lowest product was also sought by a second search, from new starts.", "clusters": "A value “on a cluster” is the slab's in HSE06-D3(BJ), plus the named method's less HSE06-D3(BJ)'s on H16Br2Ge7, which is cut from each structure around the reacting atoms, with H on its 15 cut bonds. A gas is its own cluster. Those runs are PySCF's, all-electron and scalar-relativistic (X2C), with density fitting and no counterpoise correction. The functionals are in x2c-TZVPPall with added diffuse functions, and the VV10 and rVV10 terms are evaluated on densities that were converged without them. Whatever the cluster leaves out, such as most of a molecule's binding by dispersion, stays the hybrid's. As a test of the cut, the change from r²SCAN+rVV10 to HSE06-D3(BJ) in the barrier differs by 0.12 eV between cluster and slab, or 3% of that value. In six steps of deposition, ωB97M-V's values on a cluster lay a mean 0.07 eV (6%) from its values on the whole slab in our DFT code, mostly binding more, and 0.19 eV (25%) for one adsorption.", "zero_point_terms": "They are harmonic, from the vibrations of 10 atoms at and around the reacting bonds, with all the others held. DFT's are from central differences of 0.03 Å, which soften the turning of an X–H, so that a free H₂'s or HF's reads up to about 200i cm⁻¹. "}, "known_errors": ["Where 17 saddles from the same search were set against experiments, mostly for small molecules on silicon and metals, r²SCAN+rVV10's energy from the gas was off by 0.38 eV on average (70% of their mean size), and too low in 16. Against seven measured activation energies of eliminations from silanes, halodisilanes and germanes in the gas, r²SCAN+rVV10 with zero-point terms was off by 0.18 eV on average (8%), and missed our mark on the changes between like reactions (0.28 eV off, or about 100% of their mean size). On those molecules ωB97M-V (7%) and CCSD(T) (5%) met our marks. The highest step of one atom's removal didn't predict the measured activation energies of eight whole etches of Si and SiO₂, and missed our mark. Three of those, all by halogens or their atoms, had a stage for which no path to a stable product was found, and the other five were off by 0.8 eV on average (about 80%). These checks, and any counts of repeated searches, are from calculations in our DFT code, another code. The quickest 26 of 28 steps that were searched afresh in both codes had the same sort of outcome, though in one a search found only a part of the path. Their r²SCAN+rVV10 barriers and other energies differed by a mean 0.018 eV (under 2%), and by at most 0.05 eV but for two reaction energies (0.13 and 0.28 eV), whose searches probably found different products. The other 2 weren't compared.", "In a random 44 steps with a whole barrier, a harder search from another seed moved that by a mean 0.04 eV (3%), and lowered no highest saddle by over 0.05 eV, but in two it found only a barrier 0.3 or 0.5 eV (5 or 48%) higher. Of eight with a partial or stray path, it lowered one by 1.05 eV (75% of those barriers' mean). Of 11 with no barrier, it gave a saddle in one. ", "Energies are electronic ones, extrapolated to no smearing, with no zero-point, thermal or entropy terms and no spin–orbit coupling. They hold for this slab and coverage, and the slab's size wasn't varied for this case."], "reacting_bonds": {"mechanism_searched": "The reacting Ge atom gains Br, and the Ge atom from which it parts gains H.", "site_and_mechanism": "directly", "bonds_to_form": ["Ge46–Br73", "Ge37–H74"], "bonds_to_break": ["Br73–H74", "Ge46–Ge37"]}, "outcome": "One saddle was found on the path.", "values": [{"quantity": "barrier", "definition": "The energy of the saddle less that of the path's start.", "eV": {"r²SCAN+rVV10": 3.39, "HSE06-D3(BJ)": 3.37, "rev-vdW-DF2": 3.11, "RPBE": 3.99, "ωB97M-V on a cluster": 3.65}, "agreement": "The slab's 3 methods with dispersion span 0.28 eV, or 8% of r²SCAN+rVV10's value.", "zero_point_term_to_add_eV": {"r²SCAN+rVV10": -0.06}}, {"quantity": "saddle's energy from the gas", "definition": "The energy of the saddle less that of the reactants apart. It's negative where the saddle lies below the gas's level.", "eV": {"r²SCAN+rVV10": 3.19, "HSE06-D3(BJ)": 3.14, "rev-vdW-DF2": 2.91, "RPBE": 4.05, "ωB97M-V on a cluster": 3.45}, "agreement": "The slab's 3 methods with dispersion agree on the sign, and span 0.28 eV, or 9% of r²SCAN+rVV10's value. RPBE, without dispersion, has the same sign as r²SCAN+rVV10.", "zero_point_term_to_add_eV": {"r²SCAN+rVV10": -0.04}}, {"quantity": "reverse barrier", "definition": "The energy of the saddle less that of the path's end.", "eV": {"r²SCAN+rVV10": 1.22, "HSE06-D3(BJ)": 1.31, "rev-vdW-DF2": 1.07, "RPBE": 1.14, "ωB97M-V on a cluster": 1.61}, "agreement": "The slab's 3 methods with dispersion span 0.24 eV, or 20% of r²SCAN+rVV10's value.", "zero_point_term_to_add_eV": {"r²SCAN+rVV10": -0.1}}, {"quantity": "largest rise", "definition": "Each method's own largest rise from one state to a later one, between the reactants and the products, among the states that it calculated. In r²SCAN+rVV10 it's from the path's start to the saddle.", "eV": {"r²SCAN+rVV10": 3.39, "HSE06-D3(BJ)": 3.37, "rev-vdW-DF2": 3.11, "RPBE": 4.05, "ωB97M-V on a cluster": 3.65}, "agreement": "The slab's 3 methods with dispersion span 0.28 eV, or 8% of r²SCAN+rVV10's value.", "zero_point_term_to_add_eV": {"r²SCAN+rVV10": -0.06}}, {"quantity": "adsorption energy", "definition": "The energy of the path's start less that of the reactants apart. It's negative where the gas binds, before it reacts. Only places near the reacting sites were searched.", "eV": {"r²SCAN+rVV10": -0.2, "HSE06-D3(BJ)": -0.22, "rev-vdW-DF2": -0.19, "RPBE": 0.05, "ωB97M-V on a cluster": -0.2}, "agreement": "The slab's 3 methods with dispersion agree on the sign, and span 0.03 eV, or 15% of r²SCAN+rVV10's value. RPBE, without dispersion, has the opposite sign to r²SCAN+rVV10.", "zero_point_term_to_add_eV": {"r²SCAN+rVV10": 0.02}}, {"quantity": "reaction energy", "definition": "The energy of the path's end less that of the reactants apart. It's negative where the step releases energy. The product is the minimum in which this path ends, and may not be the lowest.", "eV": {"r²SCAN+rVV10": 1.97, "HSE06-D3(BJ)": 1.84, "rev-vdW-DF2": 1.84, "RPBE": 2.9, "ωB97M-V on a cluster": 1.84}, "agreement": "The slab's 3 methods with dispersion agree on the sign, and span 0.13 eV, or 7% of r²SCAN+rVV10's value. RPBE, without dispersion, has the same sign as r²SCAN+rVV10.", "zero_point_term_to_add_eV": {"r²SCAN+rVV10": 0.06}}], "rate_constants": {"about": "log₁₀ of rates in s⁻¹ over one saddle at one site, by harmonic transition-state theory. Each takes its method's energies, and r²SCAN+rVV10's quantum vibrations of the atoms that the zero-point terms cover, with those under 50 cm⁻¹ raised to that. The spread is that of the methods with dispersion. It isn't the whole error, since tunnelling, other paths, anharmonic motion and the other atoms' entropy are left out. None is given where a barrier is too low for the theory, or from a molecule that the method binds by under 3kT. They haven't been checked against measurements, and aren't rates of growth or etching.", "tables": [{"of": "From the gas over the saddle. It's for a free site and an ideal gas at 1 Torr, and holds while adsorbed molecules mostly desorb again. None is given where they would mostly fill the site.", "rates": [{"celsius": 25, "log10_per_second": {"r²SCAN+rVV10": -51.0, "HSE06-D3(BJ)": -50.2, "rev-vdW-DF2": -46.3, "RPBE": -65.5, "ωB97M-V on a cluster": -55.4}, "spread_in_decades": 9.1}, {"celsius": 250, "log10_per_second": {"r²SCAN+rVV10": -28.1, "HSE06-D3(BJ)": -27.6, "rev-vdW-DF2": -25.4, "RPBE": -36.3, "ωB97M-V on a cluster": -30.5}, "spread_in_decades": 5.1}, {"celsius": 600, "log10_per_second": {"r²SCAN+rVV10": -15.7, "HSE06-D3(BJ)": -15.4, "rev-vdW-DF2": -14.1, "RPBE": -20.6, "ωB97M-V on a cluster": -17.2}, "spread_in_decades": 3.1}]}, {"of": "From the path's start over the saddle. The molecule can desorb instead, so this doesn't rank gases by how readily they react.", "rates": [{"celsius": 25, "log10_per_second": {"r²SCAN+rVV10": -45.1, "HSE06-D3(BJ)": -44.7, "rev-vdW-DF2": -40.3, "RPBE": null, "ωB97M-V on a cluster": -49.4}, "spread_in_decades": 9.1}, {"celsius": 250, "log10_per_second": {"r²SCAN+rVV10": -21.0, "HSE06-D3(BJ)": -20.8, "rev-vdW-DF2": -18.3, "RPBE": null, "ωB97M-V on a cluster": -23.5}, "spread_in_decades": 5.2}]}, {"of": "Backwards from the path's end over the saddle.", "rates": [{"celsius": 25, "log10_per_second": {"r²SCAN+rVV10": -6.2, "HSE06-D3(BJ)": -7.6, "rev-vdW-DF2": -3.6, "RPBE": -4.9, "ωB97M-V on a cluster": -12.7}, "spread_in_decades": 9.1}, {"celsius": 250, "log10_per_second": {"r²SCAN+rVV10": 2.2, "HSE06-D3(BJ)": 1.4, "rev-vdW-DF2": 3.6, "RPBE": 2.9, "ωB97M-V on a cluster": -1.5}, "spread_in_decades": 5.1}, {"celsius": 600, "log10_per_second": {"r²SCAN+rVV10": 6.7, "HSE06-D3(BJ)": 6.2, "rev-vdW-DF2": 7.6, "RPBE": 7.1, "ωB97M-V on a cluster": 4.5}, "spread_in_decades": 3.1}]}]}, "notes": ["A separate search over sites and conformers found no product of this equation alone that lies more than 0.05 eV below this path's."], "states": {"about": "All of these are r²SCAN+rVV10's, unless a key names another method. An atom's number is its place in the cell, and a bonded neighbour is any atom within about 1.3 times the sum of the covalent radii, which at a saddle can be a mere contact. Energies count from the surface before the step, with any arriving gas far away. An imaginary wavenumber is from DFT's curvature along a direction that the optimiser's model gave, so its size is roughly a lower limit. Stiff vibrations are the harmonic ones above 1300 cm⁻¹, of the atoms around the reacting bonds alone. A slab's gap and edges are those of the whole thin slab at its k-points, surface states and underside included, so they aren't the material's own. Those points omit Γ, so they can overstate even the slab's gap, and serve only to compare states. Where a molecule has no bound empty level, its LUMO is a state of its box. The dipole is the whole cell's, and is positive where its positive end is on top. Bader's charges are left out where their basins were doubtful, and on a slab with covalent bonds between like atoms, where their signs can mislead. Hirshfeld's are on another scale, and are usually several times smaller. ", "in_order": [{"state": "the surface before the step", "is": "a minimum", "lengths_Å": {"Ge46–Ge37": 2.44}, "bonded_neighbours_Å": {"Ge37": "Ge47 2.44, Ge52 2.44, Ge46 2.44, Ge28 2.45", "Ge46": "Br64 2.31, Ge40 2.44, Ge39 2.44, Ge37 2.44"}, "hirshfeld_charges_e": {"Ge37": -0.01, "Ge46": 0.09}, "gap_eV": {"r²SCAN+rVV10": 1.31, "HSE06-D3(BJ)": 1.68}, "band_edges_from_the_vacuum_eV": {"r²SCAN+rVV10": {"highest_filled": -5.82, "lowest_empty": -4.51}, "HSE06-D3(BJ)": {"highest_filled": -6.07, "lowest_empty": -4.39}}, "dipole_e_Å": -0.88}, {"state": "the arriving gas", "is": "a molecule of HBr", "lengths_Å": {"Br73–H74": 1.42}, "stiff_vibrations_per_cm": [2650], "bonded_neighbours_Å": {"Br73": "H74 1.42", "H74": "Br73 1.42"}, "hirshfeld_charges_e": {"Br73": -0.09, "H74": 0.09}, "homo_lumo_gap_eV": {"r²SCAN+rVV10": 6.77, "HSE06-D3(BJ)": 7.31}}, {"state": "the path's start", "is": "a minimum", "energy_eV": -0.2, "lengths_Å": {"Ge46–Br73": 5.92, "Ge37–H74": 4.8, "Br73–H74": 1.43, "Ge46–Ge37": 2.44}, "stiff_vibrations_per_cm": [2572], "bonded_neighbours_Å": {"Ge37": "Ge47 2.44, Ge52 2.44, Ge46 2.44, Ge28 2.45", "Ge46": "Br64 2.31, Ge40 2.44, Ge39 2.44, Ge37 2.44", "Br73": "H74 1.43", "H74": "Br73 1.43"}, "hirshfeld_charges_e": {"Ge37": -0.01, "Ge46": 0.09, "Br73": -0.1, "H74": 0.04}, "gap_eV": {"r²SCAN+rVV10": 1.31, "HSE06-D3(BJ)": 1.68}, "dipole_e_Å": -1.06}, {"state": "the saddle", "is": "a saddle", "energy_eV": 3.19, "lengths_Å": {"Ge46–Br73": 2.45, "Ge37–H74": 1.74, "Br73–H74": 1.68, "Ge46–Ge37": 2.99}, "angles_deg": {"H74–Br73–Ge46": 62, "Ge37–Ge46–Br73": 77, "Br73–H74–Ge37": 173, "Ge46–Ge37–H74": 48}, "imaginary_wavenumber_per_cm": 469, "bonded_neighbours_Å": {"Ge37": "H74 1.74, Ge28 2.45, Ge52 2.45, Ge47 2.45, Ge46 2.99", "Ge46": "Br64 2.37, Br73 2.45, Ge40 2.45, Ge39 2.45, Ge37 2.99", "Br73": "H74 1.68, Ge46 2.45", "H74": "Br73 1.68, Ge37 1.74"}, "hirshfeld_charges_e": {"Ge37": -0.04, "Ge46": 0.14, "Br73": 0.06, "H74": -0.02}, "gap_eV": {"r²SCAN+rVV10": 1.09, "HSE06-D3(BJ)": 1.51}, "dipole_e_Å": -0.83}, {"state": "the path's end", "is": "a minimum", "energy_eV": 1.97, "lengths_Å": {"Ge46–Br73": 2.29, "Ge37–H74": 1.55, "Br73–H74": 2.86, "Ge46–Ge37": 3.47}, "stiff_vibrations_per_cm": [1971], "bonded_neighbours_Å": {"Ge37": "H74 1.55, Ge28 2.43, Ge52 2.43, Ge47 2.43", "Ge46": "Br73 2.29, Br64 2.31, Ge40 2.48, Ge39 2.48", "Br73": "Ge46 2.29", "H74": "Ge37 1.55"}, "hirshfeld_charges_e": {"Ge37": 0.04, "Ge46": 0.16, "Br73": -0.05, "H74": -0.09}, "gap_eV": {"r²SCAN+rVV10": 1.09, "HSE06-D3(BJ)": 1.52}, "dipole_e_Å": -0.87}]}, "structures": {"about": "Positions in Å of the reacting groups and the atoms that hold them, with the vacuum along +z. The minima and saddles are r²SCAN+rVV10's. The slab is periodic in its plane, so two bonded atoms may be printed a cell apart.", "the path's start": "Ge28 2.01 8.08 11.62; Ge37 2.01 8.08 14.07; Ge39 4.01 4.61 14.07; Ge40 6.01 8.08 14.07; Ge46 4.01 6.92 14.85; Ge47 2.01 10.39 14.85; Ge52 0.01 6.93 14.85; Br64 4.03 6.91 17.16; Br73 2.01 8.08 20.30; H74 1.98 8.10 18.88", "the saddle": "Ge28 2.02 8.07 11.61; Ge37 2.08 8.04 14.06; Ge39 3.99 4.55 14.14; Ge40 6.05 8.12 14.13; Ge46 4.44 6.67 15.27; Ge47 1.96 10.38 14.77; Ge52 -0.01 6.97 14.77; Br64 5.87 5.85 16.98; Br73 3.16 7.42 17.23; H74 2.55 7.77 15.71", "the path's end": "Ge28 1.92 8.13 11.55; Ge37 1.98 8.10 13.98; Ge39 4.09 4.57 14.19; Ge40 6.10 8.02 14.19; Ge46 4.66 6.55 15.56; Ge47 2.08 10.38 14.83; Ge52 0.06 6.87 14.83; Br64 5.75 5.93 17.50; Br73 3.01 7.52 16.83; H74 3.32 7.33 13.99"}, "run_times": ["search for the step's paths with the learned potential PET-MAD and D3(BJ) (74 atoms): 2,038 s on 16 vCPUs (AMD EPYC).", "starts for a second search with the learned potential PET-MAD and D3(BJ) (74 atoms): 218 s on 8 vCPUs (AMD EPYC).", "searches for saddles and their ends with a learned potential, and not DFT (74 atoms): 27 s on one shared H100.", "single points on a second search's paths with the learned potential PET-MAD and D3(BJ) (74 atoms): 26 s on 4 vCPUs (Intel Xeon).", "search for the lowest product with the learned potential PET-MAD and D3(BJ) (74 atoms): 192 s on 16 vCPUs (AMD EPYC).", "first guesses at the step's saddles with the learned potential PET-MAD and D3(BJ) (74 atoms): 186 s on 16 vCPUs (AMD EPYC).", "relaxations with a learned potential, and not DFT (74 atoms): 50 s on one shared H100.", "single points of a molecule or a capped cluster in HSE06-D3(BJ), ωB97M-V, r²SCAN+rVV10, in a triple-zeta basis, in PySCF, 4 runs (23 to 25 atoms): 230 to 411 s each on 16 vCPUs (AMD EPYC, Intel Xeon).", "single points of a molecule or a capped cluster in HSE06-D3(BJ), ωB97M-V, r²SCAN+rVV10, in a triple-zeta basis, in PySCF (2 atoms): 10 s on 8 vCPUs (AMD EPYC)."]}